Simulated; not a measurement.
{"series": "The intrinsic stacking fault on (1 1 1) in fcc Ni with a guest on a twelfth of the sites of Ni", "what_changes": "the guest", "about": "These values are gathered from the members' own records, and the series may have further members that aren't given here. A pair of members is compared in the methods that have both. The methods disagree on it if two put it in opposite orders, each by more than any stated margin, and it's otherwise too close to tell if one is within that margin. Signs are counted likewise. A percentage is null where the mean size is within the margin. Agreement between methods doesn't show that they're right.", "quantities": [{"quantity": "the fault's energy, in mJ/m²", "methods_and_checks": ["The changes from the pure host missed their check against six measured alloys, of Cu, Ag, Ni and Ge. All fell, as measured, but five fell too far, and the median error was 91% (19 mJ/m²). In Cu that can take the energy below zero, where the measured ones stay positive. The one semiconductor was GeSi, whose measured change is within its own error. Real alloys needn't be random."], "members": [{"member": "none"}, {"member": "Al"}, {"member": "V"}, {"member": "Fe"}, {"member": "W"}, {"member": "Pt"}]}]}